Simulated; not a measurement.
{"formula": "ZnAl2O4", "space_group": "Fd-3m", "property": "the electronic and static permittivities, Born charges and optical vibrations at Γ", "method": {"name": "the dielectric response, starting from the crystal as relaxed in RPBE", "program": "our DFT code", "run_in": "RPBE", "as_run": ["Our DFT code calculated the response to a field and the vibrations at Γ by perturbation theory in RPBE, for the relaxed crystal."], "by_quantity": ["birefringence: RPBE, of the electrons alone, at long wavelengths; in size", "refractive index: RPBE, of the electrons alone, at long wavelengths"], "in_general": "Perturbation theory gives the electronic permittivity and, except in most magnets, the Born charges. Where it can't take the ground state's functional, another stands in. Harmonic vibrations give the ions' part. Against measurements, r²SCAN's electronic permittivity was typically 5% off (HSE06's 2%), at worst 31% high or 66% low, and the top frequency 3%. Across 120 crystals, r²SCAN's static permittivity was typically 4% off below 20, and 21% above. Our DFT code gives the electrons' response and force constants. A repeat uses VASP. Our own scripts take slopes where runs give only forces or Berry phases, impose symmetry and sum rules, find the modes, and apply Gonze and Lee's formulas."}, "notes": ["Our DFT code calculated the response to a field and the vibrations at Γ by perturbation theory in RPBE, for the relaxed crystal."], "values": {"electronic_permittivity": 3.49, "static_permittivity": 9.9, "refractive_index": 1.867, "birefringence": 0, "lowest_optical_vibration_at_Γ_in_cm⁻¹": 180, "highest_vibration_at_Γ_without_the_longitudinal_shift_in_cm⁻¹": 721, "highest_vibration_at_Γ_with_the_longitudinal_shift_in_cm⁻¹": 773}, "structure": {"origin_choice": 2, "cell": {"a": 8.243}, "sites": [["Zn", "8a", 0.125, 0.125, 0.125], ["Al", "16d", 0.5, 0.5, 0.5], ["O", "32e", 0.2645, 0.2645, 0.2645]], "relaxed_in": "RPBE", "starting_structure": "a measured one from the Crystallography Open Database"}, "notes_on_the_results": {"notes": ["Electronic permittivity ε∞, with the ions held: 3.49. Well below the gap and above the vibrations, the mean gives a refractive index of 1.867.", "Born charges in e, as means over directions: Zn +2.15, Al +2.93, O −2.00 (principal values −2.28, −1.87 and −1.87).", "Static permittivity, with the ions free and the cell held: 9.90. Of the 6.41 that the ions add to the mean, 4.22 comes from the vibration at 436 cm⁻¹ (kinetic energy 61% Al and 37% O), 1.05 from that at 202 cm⁻¹ (56% Zn, 22% Al and 22% O) and 0.68 from that at 606 cm⁻¹ (50% Al and 50% O). The polar vibrations' mean frequency, weighted by what each adds and taken over inverse squares, is 353 cm⁻¹.", "Optical vibrations at Γ, without the longitudinal shift, in cm⁻¹: 180 (×3), 202* (×3), 243 (×3), 328 (×3), 360 (×2), 388 (×2), 426 (×3), 436* (×3), 461 (×3), 510* (×3), 562 (×2), 606* (×3), 611 (×3), 625, 711, 721. Those marked * are infrared-active. The lowest one's kinetic energy is 95% Zn, and the highest one's 100% O. With the field that a long polar wave brings, the highest frequency in any direction is 773 cm⁻¹, and that vibration's kinetic energy is 55% O and 43% Al."]}, "run_times": {"this_calculation": ["Our DFT code, RPBE DFPT Γ-point phonons, permittivity and Born charges with their ground state (14 atoms, 4×4×4 k-mesh, 4×4×4 k-mesh for the field's response in a reduced basis): 65 s on 4 vCPUs (AMD EPYC)."]}}